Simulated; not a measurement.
{"formula": "InN", "space_group": "F-43m", "property": "vacancy", "of": {"defect": "N vacancy", "charge": 0}, "method": {"name": "r²SCAN supercell, relaxed in a fixed cell", "program": "dft", "known_error": "In 25 pure metals the vacancy's energy was 0.3 eV from the measured one on average and up to 1.1 eV off; no alloy or metallic compound was checked, and of magnetic compounds only two oxides, whose O vacancies were 0.3 and 0.9 eV too high."}, "caution": "The crystal's structure or ground state is in some doubt; see the notes after the results.", "structure": {"cell": {"a": 4.999}, "sites": [["In", "4a", 0, 0, 0], ["N", "4c", 0.25, 0.25, 0.25]], "relaxed_in": "r²SCAN", "starting_structure": "a calculated one from the Open Quantum Materials Database"}, "values": {"formation_energy_with_its_atom_put_in_its_element_eV": null, "element_as": null, "change_of_net_moment_muB": null}, "ground_state": {"method": "r²SCAN", "program": "dft", "energy_above_hull_meV_per_atom": 13, "magnetic_order": "none"}, "notes_on_the_results": {"notes": ["Its energy isn't settled. It seems to shift the Fermi level of so small a supercell, which can make its energy far too high. In a supercell of 54 atoms that repeats every 10.6 Å, the calculation gave 1.62 eV for the vacancy, against N₂ molecules. A lone vacancy's energy in this crystal may be very different, so nothing here counts as a value. A learned potential (PET-OMat) gave DFT its first guess.", "The remaining notes are on the crystal's structure and ground state.", "The crystal lies 13 meV per atom above another structure of this formula, a measured one (COD 1010169) in space group P6_3mc.", "The ground state's bands, in r²SCAN, touch or overlap only slightly, and that functional can close a real gap."]}, "run_times": {"this_property": ["The learned potential PET-OMat, relaxations of a supercell with a vacancy (53 atoms, 1 defect position): 27 s on 16 vCPUs (AMD EPYC).", "r²SCAN relaxation in a fixed cell, 2 runs (3×3×3 k-mesh, 4 steps): 15 s (53 atoms) and 17 s (54 atoms) on 16 vCPUs (AMD EPYC).", "r²SCAN single point, 3 runs: from 6 s (2 atoms, 9×9×9 k-mesh) to 70 s (53 atoms, 3×3×3 k-mesh) on 4 vCPUs (AMD EPYC), summing to 87 s.", "r²SCAN single point (53 atoms, 6×6×6 k-mesh): 34 s on 16 vCPUs (AMD EPYC).", "Together these used 31 vCPU-minutes.", "Its runs, timed or not, include those on the perfect crystal, but not any shared ones behind its element's energy."]}}